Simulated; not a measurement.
{"formula": "Bi", "space_group": "R-3m", "property": "the elastic constants, and the bulk, shear and Young's moduli", "method": {"name": "small strains, starting from the crystal as relaxed in MS2", "program": "VASP 6.6.1", "run_in": "MS2", "as_run": ["VASP strained the relaxed crystal, in MS2."], "in_general": "The cell is strained slightly along each independent direction, its atoms are relaxed, and the elastic constants are read from the stresses, in the ground state's own method and magnetic order. The moduli are Hill's means for a dense polycrystal at 0 K. They say how a perfect crystal gives at first, and nothing of when it yields or breaks. Our DFT code, VASP or ABINIT gives the forces and stresses, and our own scripts fit the constants to them. Outside our DFT code they also relax the atoms, and they correct VASP's stress for its cutoff."}, "notes": ["VASP strained the relaxed crystal, in MS2."], "caution": "Some of these results are doubtful; see the notes after them.", "structure": {"cell": {"a": 4.53, "c": 11.49}, "sites": [["Bi", "6c", 0, 0, 0.2374]], "relaxed_in": "MS2", "starting_structure": "a measured one from the Crystallography Open Database"}, "values": {"bulk_modulus_in_GPa": null, "shear_modulus_in_GPa": null, "Young's_modulus_in_GPa": null}, "notes_on_the_results": {"notes": ["Stiffness: no reliable result. The energy jumps in a strained cell, as it does where the electrons end in another state, so the stresses give no reliable elastic constants.", "A linear fit to the stresses all the same gives, in GPa, C₁₁ = 86.7, C₁₂ = 25.9, C₁₃ = 29.2, C₃₃ = 49.2, C₄₄ = 17.1, C₁₄ = −11.5 (atoms relaxed under strains of about 1%, x along a and y in the plane of a and b). Hill's mean of those gives a bulk modulus of 42.1 GPa and a shear modulus of 19.1 GPa. These numbers may be far off, and don't count as results."]}, "run_times": {"this_calculation": ["The learned potential PET-OMat, finite-difference Hessian to precondition DFT's relaxation, 4 runs (2 atoms): 13 to 14 s each on 4 vCPUs (AMD EPYC), summing to 53 s.", "VASP, MS2 relaxation in a fixed cell for the elastic constants, 4 runs (2 atoms, 18×18×18 k-mesh): from 11 min (3 steps) to 15 min (4 steps) on 32 vCPUs, summing to 51 min.", "Together these used 27 vCPU-hours."]}}